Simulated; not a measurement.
{"formula": "Cs2PbMgI6", "space_group": "Fm-3m", "property": "effective masses", "method": {"name": "r²SCAN+rVV10 without spin–orbit coupling or phonons, as the bare bands' conductivity masses, averaged over each edge's carriers at 300 K", "program": "The DFT code and BoltzTraP2 26.3.1", "known_error": "Without spin–orbit coupling, masses in compounds of Tl, Pb, Bi, Po or At can be far off, and in our tests on two lead chalcogenides were about four times the measured ones or more."}, "notes": ["The distance to the next band is the least at one k-point, among the states within 0.1 eV of the edge.", "Spin–orbit coupling on its heavy atoms can change the masses markedly.", "Spin–orbit coupling splits a degenerate valence top, and in our tests on nine cubic crystals made the holes' density-of-states mass 1.8 times lighter.", "The remaining notes are on the crystal's structure and ground state.", "Without spin–orbit coupling, the gap in r²SCAN+rVV10 of a halide of Tl or Pb is typically about 10% too narrow.", "With spin–orbit coupling a gap in r²SCAN+rVV10 is usually too narrow, so it needn't be nearer the real one than the gap without."], "caution": "Some of these results are doubtful; see the notes after them.", "structure": {"cell": {"a": 12.076}, "sites": [["Cs", "8c", 0.25, 0.25, 0.25], ["Pb", "4a", 0, 0, 0], ["Mg", "4b", 0.5, 0.5, 0.5], ["I", "24e", 0.2604, 0, 0]], "relaxed_in": "r²SCAN+rVV10", "starting_structure": "a calculated one from the Alexandria database"}, "values": {"electron_mass_mₑ": 0.28, "electron_density_of_states_mass_mₑ": 0.71, "effective_density_of_conduction_states_at_300_K_per_cm3": 1.5e+19, "conduction_bottom_at": "L", "distance_to_the_next_conduction_band_eV": 1.8, "hole_mass_mₑ": 1.3, "hole_density_of_states_mass_mₑ": 5.2, "effective_density_of_valence_states_at_300_K_per_cm3": 3e+20, "valence_top_at": "Γ", "distance_to_the_next_valence_band_eV": 0.0}, "ground_state": {"method": "r²SCAN+rVV10", "program": "dft", "energy_above_hull_meV_per_atom": 49, "magnetic_order": "none"}, "notes_on_the_results": {"notes": ["Three bands meet at the valence top, to within 5 meV.", "HSE06 puts the valence top at X, so the holes' masses may differ from these."]}, "run_times": {"this_property": ["r²SCAN+rVV10 single point with band energies (10 atoms, 3×3×3 k-mesh, bands at 10 k-points): 12 s on 4 vCPUs (Intel Xeon).", "r²SCAN+rVV10 single point with band energies, 5 runs (10 atoms, 3×3×3 k-mesh): from 6 s (bands at 73 k-points) to 35 s (bands at 320 k-points) on 16 vCPUs, summing to 85 s.", "BoltzTraP2, band interpolation and Boltzmann transport (10 atoms, 8 bands, 385 irreducible k-points): 6 s on 4 vCPUs (Intel Xeon).", "Together these used 24 vCPU-minutes."]}}